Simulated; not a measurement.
{"formula": "Ca2Cu2Ag", "space_group": "C2/c", "property": "vacancy", "of": {"defect": "Cu vacancy", "charge": 0}, "method": {"name": "r²SCAN supercell, relaxed in a fixed cell", "program": "dft", "known_error": "In 25 pure metals the vacancy's energy was 0.3 eV from the measured one on average and up to 1.1 eV off; no alloy or metallic compound was checked, and of magnetic compounds only two oxides, whose O vacancies were 0.3 and 0.9 eV too high."}, "notes": ["It is in a supercell of 60 atoms that repeats every 9.8 Å.", "In the compound the chemical potential of Cu is at most its element's, and wherever it is lower, the vacancy costs less by as much."], "values": {"formation_energy_with_its_atom_put_in_its_element_eV": 0.4, "the_same_with_no_atom_moved_eV": 0.48, "element_as": "fcc Cu (space group Fm-3m)", "change_of_net_moment_muB": 0.0}, "structure": {"cell": {"a": 9.823, "b": 5.622, "c": 7.914, "beta": 104.15}, "sites": [["Ca", "8f", 0.1472, 0.1445, 0.1462], ["Cu", "8f", 0.1421, 0.3561, 0.5029], ["Ag", "4e", 0, 0.6437, 0.25]], "relaxed_in": "r²SCAN", "starting_structure": "a calculated one from the Alexandria database"}, "ground_state": {"method": "r²SCAN", "program": "dft", "energy_above_hull_meV_per_atom": 42, "magnetic_order": "none"}, "notes_on_the_results": {"notes": ["Relaxing moves the nearest atoms: 1 Cu by 0.35 Å outwards; 2 Ag by 0.04 Å outwards. The only distance that shortens by 0.4 Å or more, to under 3.6 Å, is Cu–Cu, from 3.22 to 2.81 Å.", "A learned potential (PET-OMat) gave DFT its first guess, and found no other low minimum by pushing the atoms around this vacancy. From the undistorted crystal, DFT reached the same energy."]}, "run_times": {"this_property": ["The learned potential PET-OMat, relaxations of a supercell with a vacancy (59 atoms, 1 defect position): 32 s on 16 vCPUs (AMD EPYC).", "r²SCAN relaxation in a fixed cell, 3 runs (12 k-points): from 38 s (60 atoms, 4 steps) to 2.7 min (59 atoms, 6 steps) on 16 vCPUs, summing to 4.0 min.", "r²SCAN single point, 7 runs: from 37 s (10 atoms, 720 k-points) to 5.2 min (59 atoms, 120 k-points) on 16 vCPUs, summing to 15 min.", "r²SCAN single point (10 atoms, 72 k-points): 16 s on 4 vCPUs (Intel Xeon).", "Together these used 5.3 vCPU-hours.", "Its runs, timed or not, include those on the perfect crystal, but not any shared ones behind its element's energy."]}}